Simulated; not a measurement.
{"formula": "LaRhPtGe2", "space_group": "P4/nmm", "property": "electric field gradients and quadrupole couplings", "method": {"name": "r²SCAN", "program": "our DFT code", "known_error": "In our tests on 74 crystals, 83 quadrupole couplings of various elements lay typically 10% from the measured ones, and within 25% four times in five, though small ones can be far off."}, "notes": ["The gradients are for atoms at rest. Vzz is the tensor's principal value of largest size. A coupling is the size of eQVzz/h, for the isotope's tabulated quadrupole moment Q (Stone, IAEA, INDC(NDS)-0833, 2021). A site's number counts its element's sites in the structure's order. The gradients are calculated with harder PAW data than usual, which can change the gradients at elements other than Pt by about a tenth.", "Spin–orbit coupling is left out, which can move the gradients at and beside Pt. In our tests it moved some heavy elements' by next to nothing, and Bi's in Bi₂Se₃ by over half.", "The gradient at Pt is what is left of large parts that cancel. In our repeats of gradients over 0.3 × 10²¹ V/m² that passed our other checks, our DFT code's and VASP's sizes differed by over a quarter at 3 of 36 sites of Pd and 12 of 55 of Pt."], "caution": "Some of these results are doubtful; see the notes after them.", "structure": {"origin_choice": 2, "cell": {"a": 4.311, "c": 10.227}, "sites": [["La", "2c", 0.25, 0.25, 0.2539], ["Rh", "2a", 0.75, 0.25, 0], ["Pt", "2c", 0.25, 0.25, 0.6289], ["Ge", "2b", 0.75, 0.25, 0.5], ["Ge", "2c", 0.25, 0.25, 0.8761]], "relaxed_in": "r²SCAN", "starting_structure": "a guess, made by putting other elements into another crystal's structure, and relaxing or resizing it with learned potentials"}, "values": {"sites": {"La": {"Vzz_1e21_V_per_m2": 4.06, "asymmetry": 0.0, "isotope": "139La", "quadrupole_coupling_size_MHz": 20.2, "highest_NQR_line_MHz": 4.33}, "Rh": {"Vzz_1e21_V_per_m2": -0.89, "asymmetry": 0.0}, "Ge1": {"Vzz_1e21_V_per_m2": -8.44, "asymmetry": 0.0, "isotope": "73Ge", "quadrupole_coupling_size_MHz": 40.0, "highest_NQR_line_MHz": 6.66}, "Ge2": {"Vzz_1e21_V_per_m2": -1.7, "asymmetry": 0.0, "isotope": "73Ge", "quadrupole_coupling_size_MHz": 8.06, "highest_NQR_line_MHz": 1.34}}}, "ground_state": {"method": "r²SCAN", "program": "our DFT code", "energy_above_hull_meV_per_atom": 0, "magnetic_order": "none"}, "notes_on_the_results": {"notes": ["At Pt, a coarser mesh of k-points changes the gradient by 23%.", "By Löwdin's projections, Pt's d orbitals hold 8.93 electrons, and dxy + dx²−y² − (dxz + dyz)/2 − dz² is −0.05, with z along the axis of Vzz. These counts move charge from anions to cations, so they compare only between sites with like neighbours, and to about 0.03 electron. A positive imbalance makes Vzz more positive, but uneven p orbitals, which aren't counted, often outweigh it.", "At La, Rh, Ge1 and Ge2, a coarser mesh of k-points may change the gradient by up to a quarter, or by 0.04 × 10²¹ V/m² where it is small."]}, "run_times": {"this_property": ["Our DFT code, r²SCAN single point with electric field gradients (10 atoms, 2,048 k-points, 800 eV cutoff): 46 s on 16 vCPUs (AMD EPYC).", "Our DFT code, r²SCAN single point with electric field gradients (10 atoms, 968 k-points, 800 eV cutoff): 1.9 min on 4 vCPUs (AMD EPYC).", "Our DFT code, r²SCAN single point (10 atoms, 486 k-points): 31 s on 4 vCPUs (AMD EPYC).", "Together these used 22 vCPU-minutes."]}}